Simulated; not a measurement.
{"formula": "ZrAu", "space_group": "P4/nmm", "property": "Mössbauer parameters", "of": {"nucleus": "197Au"}, "method": {"name": "r²SCAN", "program": "dft", "known_error": "Those of linear gold(I) were 11 to 38% too small, and those of square-planar gold(III) up to 1.9 mm/s off, most of all where the measured one is near zero."}, "notes": ["Spin–orbit coupling is left out, which can move the gradients at and beside Au. In our tests it moved some heavy elements' by next to nothing, and Bi's in Bi₂Se₃ by over half.", "The line was fitted to shifts from −1.47 to +2.45 mm/s, so one outside that range may be further off."], "structure": {"origin_choice": 2, "cell": {"a": 3.54, "c": 6.357}, "sites": [["Zr", "2c", 0.25, 0.25, 0.1512], ["Au", "2c", 0.25, 0.25, 0.6274]], "relaxed_in": "r²SCAN", "starting_structure": "a calculated one from the Open Quantum Materials Database"}, "values": {"sites": {"Au": {"isomer_shift_mm_per_s": null, "quadrupole_splitting_mm_per_s": -1.83, "Vzz_1e21_V_per_m2": -17.3, "asymmetry": 0, "Vzz_axis": "along c (towards a neighbouring Zr)"}}}, "ground_state": {"method": "r²SCAN", "program": "dft", "energy_above_hull_meV_per_atom": 0, "magnetic_order": "none"}, "notes_on_the_results": {"notes": ["The parameters are for atoms at rest. Velocities are for the γ ray of 77.3 keV. The splitting has the sign of eQVzz, for the ground level's tabulated quadrupole moment Q of +547 mb (Stone, IAEA, INDC(NDS)-0833, 2021).", "At Au the isomer shift comes out as +5.16 mm/s.", "By Löwdin's projections in the DFT code, Au's d orbitals hold 9.57 electrons, and dxy + dx²−y² − (dxz + dyz)/2 − dz² is +0.03, with z along the axis of Vzz. These counts move charge from anions to cations, so they compare only between sites with like neighbours, and to about 0.03 electron. A positive imbalance makes Vzz more positive, but uneven p orbitals, which aren't counted, often outweigh it.", "The isomer shift is against a source in Pt, from the density at the nucleus by a straight line that is fitted to the measured shifts of 12 sites. It misses those by nearly a fifth of their range, so the shift isn't given as a value."]}, "run_times": {"this_property": ["r²SCAN single point with electric field gradients (4 atoms, 12,288 k-points): 70 s on 4 vCPUs (Intel Xeon).", "r²SCAN single point with electric field gradients on a coarser k-mesh as a check (4 atoms, 4,608 k-points): 46 s on 4 vCPUs (Intel Xeon).", "r²SCAN single point (4 atoms, 2,700 k-points): 17 s on 4 vCPUs (AMD EPYC).", "Together these used 8.9 vCPU-minutes."]}}